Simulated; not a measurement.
{"formula": "MgSc2Se4", "space_group": "Fd-3m", "property": "self-trapping of a carrier as a small polaron", "of": {"carrier": "electron"}, "method": {"name": "r²SCAN supercell at one k-point, searched from several distortions in PBEsol, with the carrier's self-interaction avoided by taking its energy from an orbital of the distorted, neutral cell and its forces from a run with a twentieth of it", "program": "VASP 6.6.1, with our DFT code for the permittivities", "known_error": "In 34 cases in oxides and halides, of which only three were free holes, it agreed with measurement on whether a carrier traps itself."}, "notes": ["A starting distortion around a single atom was calculated for Sc, and for no other element.", "The remaining notes are on the crystal's structure and ground state.", "The gap in r²SCAN is typically 20 to 30% too narrow, by our tests."], "caution": "The crystal's structure or ground state is in some doubt; see the notes after the results.", "values": {"trapping_energy_eV": 0.0}, "structure": {"origin_choice": 2, "cell": {"a": 11.176}, "sites": [["Mg", "8a", 0.125, 0.125, 0.125], ["Sc", "16d", 0.5, 0.5, 0.5], ["Se", "32e", 0.2575, 0.2575, 0.2575]], "relaxed_in": "r²SCAN", "starting_structure": "a calculated one from the Materials Project"}, "ground_state": {"method": "r²SCAN", "program": "our DFT code", "energy_above_hull_meV_per_atom": 0, "magnetic_order": "none"}, "notes_on_the_results": {"notes": ["The supercell has 56 atoms, and its images lie 11.2 Å apart. In that cell, at one mean-value k-point, away from Γ, VASP relaxed two starting distortions with PBEsol, in which none bound the electron, and then the likeliest of them with r²SCAN. In r²SCAN, at that k-point, the undistorted cell's lowest empty orbital is 82% on Sc, 11% on Se and 6% on Mg, counting only what lies within spheres about the atoms, which would miss much of it if it is s-like.", "No self-trapped electron was found. From the likeliest starting structure it spread too far to count as localised in both functionals, even when the forces that it exerts on the atoms were artificially increased. So the trapping energy is given as 0. A large polaron, wider than the cell, isn't ruled out.", "The remaining notes are on the crystal's structure and ground state.", "Learned potentials relaxed some other structures of this formula and put them higher, and DFT didn't calculate them, so one may still be lower."]}, "run_times": {"this_property": ["Our DFT code, r²SCAN single point (14 atoms, 3×3×3 k-mesh): 5 s on 4 vCPUs (AMD EPYC 9R45).", "Our DFT code, r²SCAN DFPT Γ-point phonons, permittivity and Born charges with their ground state (14 atoms, 4×4×4 k-mesh, further k-points of its own for the field's response): 1.8 min on 4 vCPUs (AMD EPYC 9R45).", "pydefect, finite-size charge corrections: 5 s on 4 vCPUs (AMD EPYC)."]}}